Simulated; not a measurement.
{"formula": "K2NbI8", "space_group": "C2/m", "property": "electric field gradients and quadrupole couplings", "method": {"name": "r²SCAN+rVV10", "program": "dft", "known_error": "In our tests on 74 crystals, none a known magnet or with a U, 83 quadrupole couplings lay typically 10% from the measured ones, but small ones can be far off, and in four salts with nearly degenerate d orbitals Fe's Mössbauer splittings were mostly 1.6 to 3 times too large."}, "notes": ["The gradients are for atoms at rest. Vzz is the tensor's principal value of largest size. A coupling is the size of eQVzz/h, for the isotope's tabulated quadrupole moment Q (Stone, IAEA, INDC(NDS)-0833, 2021). A site's number counts its element's sites in the structure's order.", "Spin–orbit coupling is left out, which can move the gradients at and beside I. In our tests it moved some heavy elements' by next to nothing, and Bi's in Bi₂Se₃ by over half.", "The gradients are those of the magnetic state, whose order, uneven filling of the orbitals or slight distortion can give a site a gradient or an asymmetry that the structure's symmetry forbids. Where it makes a site's atoms differ, the largest is given. An NQR line leaves out the hyperfine field of that order, which would split it.", "The remaining notes are on the crystal's structure and ground state.", "Without a U, r²SCAN+rVV10 can turn an insulating oxide or halide with moments into a metal.", "r²SCAN+rVV10 can give a metal moments that are too large, or that the real one lacks, and can choose the wrong order."], "caution": "Some of these results are doubtful; see the notes after them.", "structure": {"cell": {"a": 14.244, "b": 11.615, "c": 6.454, "beta": 105.47}, "sites": [["K", "4i", 0.2834, 0, 0.9062], ["Nb", "2a", 0, 0, 0], ["I", "4i", 0.1719, 0, 0.3361], ["I", "4i", 0.4926, 0, 0.7404], ["I", "8j", 0.0776, 0.1702, 0.7964]], "relaxed_in": "r²SCAN+rVV10", "starting_structure": "a calculated one from the Alexandria database"}, "values": {"sites": {"K": {"Vzz_1e21_V_per_m2": -1.71, "asymmetry": 0.88, "isotope": "39K", "quadrupole_coupling_size_MHz": 2.49, "highest_NQR_line_MHz": 1.4}, "Nb": {"Vzz_1e21_V_per_m2": 3.15, "asymmetry": 0.84, "isotope": "93Nb", "quadrupole_coupling_size_MHz": 24.4, "highest_NQR_line_MHz": 3.82}, "I1": {"Vzz_1e21_V_per_m2": 33.0, "asymmetry": 0.21, "Vzz_axis": "towards a neighbouring Nb", "isotope": "127I", "quadrupole_coupling_size_MHz": 549, "highest_NQR_line_MHz": 163}, "I2": {"Vzz_1e21_V_per_m2": 82.3, "asymmetry": 0.16, "Vzz_axis": "along c (towards a neighbouring I)", "isotope": "127I", "quadrupole_coupling_size_MHz": 1368, "highest_NQR_line_MHz": 408}, "I3": {"Vzz_1e21_V_per_m2": 27.0, "asymmetry": 0.24, "Vzz_axis": "towards a neighbouring Nb", "isotope": "127I", "quadrupole_coupling_size_MHz": 449, "highest_NQR_line_MHz": 133}}}, "ground_state": {"method": "r²SCAN+rVV10", "program": "dft", "energy_above_hull_meV_per_atom": 111, "magnetic_order": "ferromagnetic", "kind_of_order_is_decided_in_this_method": false}, "notes_on_the_results": {"notes": ["By Löwdin's projections, I1's p orbital along the axis of Vzz holds 1.64 electrons, and the two across it 1.85 each on average; I2's p orbital along the axis of Vzz holds 1.41 electrons, and the two across it 1.95 each on average; I3's p orbital along the axis of Vzz holds 1.63 electrons, and the two across it 1.81 each on average. These counts move charge from anions to cations, so they compare only between sites with like neighbours, and to about 0.03 electron. In our tests such counts followed large changes of a gradient, but not always those of about 10%.", "At K and Nb, a coarser mesh of k-points may change the gradient by up to a quarter, or by 0.04 × 10²¹ V/m² where it is small.", "Where the asymmetry is near 1, Vzz's sign and axis say little.", "The remaining notes are on the crystal's structure and ground state.", "The magnetic order is undecided, since the lowest states are too close to rank with confidence."]}, "run_times": {"this_property": ["r²SCAN+rVV10 single point with electric field gradients, 2 runs (11 atoms, spin-polarised): 72 s (196 k-points) and 4.1 min (384 k-points) on 16 vCPUs (Intel Xeon).", "r²SCAN+rVV10 single point (11 atoms, 216 k-points, spin-polarised): 2.0 min on 16 vCPUs (Intel Xeon).", "Together these used 1.9 vCPU-hours."]}}